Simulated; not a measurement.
{"formula": "Zn3In5", "space_group": "Cmmm", "property": "electric field gradients and quadrupole couplings", "method": {"name": "r²SCAN", "program": "dft", "known_error": "In our tests on 74 crystals, 83 quadrupole couplings of various elements lay typically 10% from the measured ones, and within 25% four times in five, though small ones can be far off."}, "notes": ["The gradients are for atoms at rest. Vzz is the tensor's principal value of largest size. A coupling is the size of eQVzz/h, for the isotope's tabulated quadrupole moment Q (Stone, IAEA, INDC(NDS)-0833, 2021). A site's number counts its element's sites in the structure's order.", "Spin–orbit coupling is left out, which can move the gradients at and beside In. In our tests it moved some heavy elements' by next to nothing, and Bi's in Bi₂Se₃ by over half."], "caution": "Some of these results are doubtful; see the notes after them.", "values": {"sites": {"Zn1": {"Vzz_1e21_V_per_m2": -1.82, "asymmetry": 0.71, "isotope": "67Zn", "quadrupole_coupling_size_MHz": 5.36, "highest_NQR_line_MHz": 1.49}, "Zn2": {"Vzz_1e21_V_per_m2": 1.69, "asymmetry": 0.4, "isotope": "67Zn", "quadrupole_coupling_size_MHz": 4.98, "highest_NQR_line_MHz": 1.45}, "In1": {"Vzz_1e21_V_per_m2": 5.77, "asymmetry": 0.85, "Vzz_axis": "along b", "isotope": "115In", "quadrupole_coupling_size_MHz": 108, "highest_NQR_line_MHz": 16.8}, "In2": {"Vzz_1e21_V_per_m2": 2.56, "asymmetry": 0.03, "Vzz_axis": "at 88° to its shortest bond (to Zn)", "isotope": "115In", "quadrupole_coupling_size_MHz": 47.7, "highest_NQR_line_MHz": 7.96}, "In3": {"Vzz_1e21_V_per_m2": 4.14, "asymmetry": 0.27, "Vzz_axis": "along b", "isotope": "115In", "quadrupole_coupling_size_MHz": 77.2, "highest_NQR_line_MHz": 12.8}}}, "structure": {"cell": {"a": 8.484, "b": 9.785, "c": 4.227}, "sites": [["Zn", "2a", 0, 0, 0], ["Zn", "4j", 0, 0.2147, 0.5], ["In", "2b", 0.5, 0, 0], ["In", "4e", 0.25, 0.25, 0], ["In", "4h", 0.2394, 0, 0.5]], "relaxed_in": "r²SCAN", "starting_structure": "a calculated one from the Alexandria database"}, "ground_state": {"method": "r²SCAN", "program": "dft", "energy_above_hull_meV_per_atom": 130, "magnetic_order": "none"}, "notes_on_the_results": {"notes": ["At In2, a coarser mesh of k-points changes the gradient by 8%.", "By Löwdin's projections, In1's p orbital along the axis of Vzz holds 0.66 electrons, and the two across it 0.65 each on average; In2's p orbital along the axis of Vzz holds 0.63 electrons, and the two across it 0.80 each on average; In3's p orbital along the axis of Vzz holds 0.71 electrons, and the two across it 0.78 each on average. These counts move charge from anions to cations, so they compare only between sites with like neighbours, and to about 0.03 electron. In our tests an imbalance of under 0.2 electron followed the gradient poorly.", "At Zn1 and Zn2, a coarser mesh of k-points may change the gradient by up to a quarter, or by 0.04 × 10²¹ V/m² where it is small.", "Where the asymmetry is near 1, Vzz's sign and axis say little.", "The remaining notes are on the crystal's structure and ground state.", "The crystal's relaxation moved far from the starting structure."]}, "run_times": {"this_property": ["r²SCAN single point with electric field gradients, 2 runs (8 atoms): 14 s (1,100 k-points) and 27 s (2,420 k-points) on 16 vCPUs (Intel Xeon).", "r²SCAN single point (8 atoms, 512 k-points): 36 s on 4 vCPUs (Intel Xeon).", "Together these used 13 vCPU-minutes."]}}